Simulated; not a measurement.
{"formula": "NaPH", "space_group": "P1", "property": "band gap", "method": {"name": "HSE06, without phonons or spin–orbit coupling, but for the values that name the coupling", "program": "dft", "known_error": "In our tests on 150 semiconductors to which it gave 1 to 4 eV, HSE06 missed the measured gap by 0.3 eV on average, and was up to about 1 eV too narrow in ionic ones."}, "notes": ["HSE06's band edges were sought on its k-mesh, at points where the ground state's bands lie at or near their edges, and where its own levels pointed to a narrower gap. So a place that symmetry doesn't fix is usually taken from those bands, and is only rough.", "Coordinates of k are in the reciprocal axes of the conventional cell."], "values": {"band_gap_eV": 2.82, "gap_type": "indirect", "valence_top_at": "zone-boundary point k = (0, 0, 0.5)", "conduction_bottom_at": "near k = (0.07, 0.23, −0.23)", "least_direct_gap_eV": 2.88, "least_direct_gap_at": "near k = (0.05, 0.22, −0.25)", "band_gap_with_spin_orbit_eV": 2.81}, "structure": {"cell": {"a": 4.631, "b": 5.4, "c": 5.714, "alpha": 68.25, "beta": 66.81, "gamma": 66.01}, "sites": [["Na", "1a", 0, 0, 0], ["Na", "1a", 0.4212, 0.5416, 0.5888], ["P", "1a", 0.6328, 0.5541, 0.0361], ["P", "1a", 0.6988, 0.9108, 0.6957], ["H", "1a", 0.3245, 0.5259, 0.0554], ["H", "1a", 0.8571, 0.7818, 0.4778]], "relaxed_in": "r²SCAN", "starting_structure": "a calculated one from the Open Quantum Materials Database"}, "ground_state": {"method": "r²SCAN", "program": "dft", "energy_above_hull_meV_per_atom": 42, "band_gap_eV": 2.33, "magnetic_order": "none"}, "notes_on_the_results": {"notes": ["The gap with spin–orbit coupling is HSE06's, less the 0.01 eV that the coupling takes from the gap in r²SCAN on this structure."]}, "run_times": {"this_property": ["HSE06 single point with band energies (6 atoms, 80 k-points, bands at 5 k-points): 9 s on 16 vCPUs (Intel Xeon).", "r²SCAN+SOC single point with band energies (6 atoms, 80 k-points, with a search for the band edges over many further k-points): 11 s on 16 vCPUs (Intel Xeon).", "Together these used 5.3 vCPU-minutes.", "Of these, the runs added for a study of the band edges with spin–orbit coupling (methods run: r²SCAN+SOC) used 2.9 vCPU-minutes.", "A calculation may also rest on runs that weren't added for it."]}}